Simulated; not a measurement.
{"formula": "Zr", "space_group": "P6/mmm", "property": "surface energy and work function", "of": {"face": "(1 0 -1 0)", "termination": "half a plane of Zr, with Zr at 1.45 Å beneath it as cut"}, "method": {"name": "r²SCAN on a slab", "program": "dft", "known_error": "In our r²SCAN tests, work functions were 0.2 eV too low on average and up to 0.7 (37 faces of 16 crystals), and five elements' mean surface energies within 21% of measurement; compounds' are untested."}, "notes": ["The surface stress is rough: in our test on one face of a metal, it went from 0.8 to 1.9 N/m with the mesh and the thickness.", "The cut leaves half of one plane on each side, and a face that ends in a whole plane can have very different values.", "The cut breaks 44.0 Zr–Zr (2.91 to 3.31 Å) bonds per nm², for the two new faces together.", "The slab is bare and stoichiometric. A learned potential (PET-OMat) chose its cut and starting positions, from which r²SCAN relaxed it. A reconstruction may have been missed, and no other thickness was tried."], "structure": {"cell": {"a": 5.039, "c": 3.157}, "sites": [["Zr", "1a", 0, 0, 0], ["Zr", "2d", "1/3", "2/3", 0.5]], "relaxed_in": "r²SCAN", "starting_structure": "a calculated one from the Materials Cloud three-dimensional crystals database, as copied in the data set Massive Atomic Diversity", "slab": {"atoms": 24, "thickness_A": 17.5, "surface_cell": {"a": 3.16, "b": 10.08, "gamma": 90.0}}}, "values": {"surface_energy_J_per_m2": 2.0, "work_function_eV": 3.77, "tensile_surface_stress_averaged_over_directions_N_per_m": 1.4, "outer_atoms_move_out_from_slab_middle_A": {"Zr": -0.38}}, "measured": ["Measured on Zr (α (hcp), P63/mmc): mean surface energy 1.9 J/m².", "Measured on Zr (P63/mmc): work function 4.05 eV (thermionic).", "Measured on Zr (P63/mmc): work function 4.05 eV (photoelectric measurement).", "Measured on Zr (hcp, P63/mmc): work function 4.1 eV (298.15 K)."], "ground_state": {"method": "r²SCAN", "program": "dft", "energy_above_hull_meV_per_atom": 0, "magnetic_order": "none"}, "notes_on_the_results": {"notes": ["Another cut of this face gives 2.05 J/m², as the mean of its two sides."]}, "run_times": {"this_property": ["The learned potential PET-OMat, first guess at the structure, which DFT may not use (3 atoms): 8 s on 4 vCPUs (AMD EPYC).", "The learned potential PET-OMat, screening and relaxations of candidate slabs, 3 runs (at most 112 atoms): from 29 s (1 face) to 86 s (11 faces) on 16 vCPUs, summing to 2.4 min.", "r²SCAN relaxation in a fixed cell, 5 runs (cell with vacuum): from 13 s (15 atoms, 64 k-points, 6 steps) to 44 s (30 atoms, 40 k-points, 5 steps) on 16 vCPUs (AMD EPYC), summing to 2.4 min.", "r²SCAN single point, 6 runs: from 10 s (6 atoms, 1,617 k-points) to 42 s (24 atoms, 108 k-points, cell with vacuum) on 16 vCPUs (AMD EPYC), summing to 2.3 min.", "r²SCAN single point, 4 runs: from 8 s (3 atoms, 2,541 k-points) to 30 s (15 atoms, 121 k-points, cell with vacuum) on 4 vCPUs (AMD EPYC), summing to 79 s.", "Together these used 2.0 vCPU-hours.", "These runs were for 5 cuts of its faces together."]}}